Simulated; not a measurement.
{"subject": "Diffusion of one Zr adatom on Ge(100)-(2×1), with one H on each dimer atom", "series": ["Adatoms on Ge(100)-(2×1), with one H on each dimer atom, in which the adatom changes"], "substrate": "The cell has Ge₅₆H₂₄ and one adatom, in 11.31 × 11.31 Å at 90°, and is 26.2 Å high. The slab was cut from the bulk crystal, with 7 atomic layers and an H-capped back. The lowest 2 layers and their H are held. Its lattice constants are r²SCAN+rVV10's. The clean slab was relaxed in each semilocal method, also from one random shake, which found nothing lower by over 0.02 eV.", "method": {"r²SCAN+rVV10": "Plane-wave PAW in the DFT code, with a cutoff of 510 eV (the middle of a smooth one), 2 × 2 k-points shifted off Γ, Gaussian smearing of 0.01 eV extrapolated to zero, and a dipole correction. Spin is collinear, with a free moment. Each site and saddle is converged to 0.03 eV/Å on DFT's own forces, and each saddle's DFT curvature along its path is negative or nearly zero, unless a doubt says otherwise. Forces had an SCF tolerance of 1e-6 eV an atom, which is looser than the default. Each energy had the default, and the program's search for lower electronic states.", "rev-vdW-DF2": "Converged in the same way in the same cell, with a cutoff of 510 eV. Its points began at r²SCAN+rVV10's, and it had no search of its own for other sites or paths.", "PBEsol": "Converged in the same way in the same cell, with a cutoff of 510 eV. Its points began at r²SCAN+rVV10's, and it had no search of its own for other sites or paths.", "HSE06+D3(BJ)": "Single points on r²SCAN+rVV10's structures, at 510 eV, with the search for lower electronic states. D3 has its published weights, under which its coefficients can jump along a path, so the barriers are HSE06's without it. Only each route's highest saddle was repeated.", "search": "The learned potential PET-MAD-S v1.6.0, corrected to this case's 349 r²SCAN+rVV10 points, proposed the structures. From 16 unlike places it found 36 sites and traced 76 paths between sites. Exchange with the surface's atoms isn't covered. Every energy here is DFT's, but which sites a saddle joins, and the stability of each point in other directions, rest on that corrected potential. Two uncorrected potentials also relaxed starts on and between the surface's caps. DFT tried 4 proposals of theirs, which gave no site under the lowest until then. Routes that stop at a minimum beneath the surface weren't sought.", "left_out": "The energies have no zero-point or thermal part, and no spin–orbit coupling. The cell is neutral, and the surface has no defects but those named."}, "known_errors": ["Against 87 measured barriers on flat faces, mostly of metals, r²SCAN+rVV10's median error is 26% (0.08 eV), more often too high than too low, which misses our mark of 20%. Between cases that share an adatom or a substrate and differ by over 0.1 eV, it has the right order in 169 of 186 pairs, with a mean error of 47% of the mean difference. The measurements have errors too, and those of different laboratories sometimes differ severalfold. Only 9 of them aren't on metals (Ge(001), Si(001), TiO2(110), graphene), and there the median error is 31% (0.09 eV), or 26% in PBEsol.", "Against 26 measured adsorption energies of metal atoms, nearly all on metals, r²SCAN+rVV10's median error is 26% (0.53 eV; always guessing the measured median gives 15%), and it binds too strongly in 21. That misses our mark of 10%.", "A harder search from other starts, begun on another potential, was made for 19 random cases of this sort (4 slower ones, on the less symmetric faces above all, had not ended, and may do worse). It changed 1 of 18 barriers by over 0.03 eV (+0.12 eV), and 3 more had a value in only one of the searches. Rearranged structures are only met by chance, and it met one over 0.1 eV below the usual search's lowest in 4 of those cases. In one its lowest site was 0.1 eV (3%) lower.", "Thicker or wider slabs of this sort weren't tried with an adatom."], "meanings": "An adsorption energy is from the clean slab and the free atom, and is negative where the atom binds. A barrier for hopping is the highest saddle on the lowest route that was found from the adatom's lowest site to a copy of it, less that site's energy. A structure counts as rearranged, and not as a site, if an atom of the slab has left its place, or if the adatom lies over 2 Å below where it would touch the slab from above (by covalent radii). Hydrogen isn't counted in that height, and at a site the hydrogens may have turned, and one may have left its atom, by up to 4.2 Å.", "doubts": ["Some of these results are doubtful; see the notes after them."], "energies_eV": {"adsorption energy": {"r²SCAN+rVV10": -4.535, "rev-vdW-DF2": -5.085, "PBEsol": -5.305, "HSE06+D3(BJ)": -4.709}, "adsorption energy in the rearranged structure": {"r²SCAN+rVV10": -4.712}}, "not_found": ["r²SCAN+rVV10 has no barrier for hopping in the easiest direction, as its search ended with no route whose site and highest saddle it had both matched to converged ones."], "agreement_between_methods": ["The adsorption energy spans 0.770 eV among these 4 methods, or 16% of their mean size.", "They agree on the sign of each energy that more than one of them gives."], "sites_and_saddles_in_r²SCAN+rVV10": {"lowest site": {"nearest_neighbours_A": "1 H at 1.84, 1 Ge at 2.68, 1 Ge at 2.71, 1 Ge at 2.74, 1 Ge at 2.79, 1 Ge at 2.84, 1 H at 2.85, 1 Ge at 2.98", "height_over_the_clean_slab's_outermost_atom_A": -0.61, "most_displaced_atom_of_the_slab": "H, by 2.98 Å, with its neighbours 1 Zr at 1.84 Å", "adatom's_Bader_charge_e": 1.77, "adatom's_Hirshfeld_moment_muB": 0.0, "highest_filled_and_lowest_empty_level_at_the_sampled_k_points_from_the_vacuum_eV": {"r²SCAN+rVV10": [-5.37, -4.06], "HSE06+D3(BJ)": [-5.52, -3.82]}, "atoms_around_the_adatom_A": "Zr 0.00 0.00 0.00; H 0.10 0.01 1.84; Ge 0.11 -2.62 -0.58; Ge 2.58 0.66 -0.53; Ge -2.68 0.16 -0.53; Ge 0.67 2.54 -0.94; Ge 1.50 -1.12 -2.14; H 0.14 2.80 0.51; Ge -1.33 1.57 -2.16; Ge 0.07 0.20 -3.63; H 1.24 -3.61 -0.24; H -3.67 1.28 -0.10"}, "rearranged structure": {"energy_over_the_lowest_site_eV": -0.177, "nearest_neighbours_A": "1 H at 1.85, 2 H at 2.03, 1 Ge at 2.81, 1 Ge at 2.83, 1 Ge at 2.84, 2 Ge at 2.85, 1 Ge at 2.86, 1 Ge at 2.92, 1 Ge at 2.94", "height_over_the_clean_slab's_outermost_atom_A": -2.21, "most_displaced_atom_of_the_slab": "H, by 6.01 Å, with its neighbours 1 Zr at 1.85 Å", "adatom's_Bader_charge_e": 1.7, "adatom's_Hirshfeld_moment_muB": 0.0, "highest_filled_and_lowest_empty_level_at_the_sampled_k_points_from_the_vacuum_eV": {"r²SCAN+rVV10": [-5.23, -3.97]}, "atoms_around_the_adatom_A": "Zr 0.00 0.00 0.00; H 1.13 1.13 0.93; H -0.84 0.73 1.70; H 0.71 -0.85 1.70; Ge 1.42 1.39 -1.99; Ge 0.00 2.80 -0.38; Ge -1.94 1.79 1.03; Ge 2.82 -0.04 -0.38; Ge -1.44 -1.44 -1.99; Ge 1.81 -1.94 1.07; Ge -0.02 -2.89 -0.46; Ge -2.91 -0.10 -0.41; Ge 0.00 -0.03 -3.40"}}, "clean_surface": {"band_edges_on_a_Γ_centred_2x2_mesh_from_the_vacuum_eV": {"r²SCAN+rVV10": [-4.9, -3.54], "HSE06+D3(BJ)": [-5.07, -3.34]}, "the_same_at_the_k_points_of_the_adatom's_runs,_which_can_miss_the_edges": {"r²SCAN+rVV10": [-4.93, -3.54], "HSE06+D3(BJ)": [-5.11, -3.32]}}, "free_atom": {"moment_muB": {"r²SCAN+rVV10": 4.0, "rev-vdW-DF2": 2.0, "PBEsol": 4.0, "HSE06+D3(BJ)": 4.0}, "note": "Each is that method's lowest state, while the real atom has 2 unpaired electrons (by ASE's table)."}, "notes_on_the_results": {"doubts": ["The search in r²SCAN+rVV10 stopped at its limit of paths or time, with rival routes untraced, so a barrier may be too high.", "The search met a structure in which the atom has gone beneath the surface, or displaced or reacted with its atoms, and which is 0.18 eV lower in r²SCAN+rVV10. So any barriers are those of a metastable adatom, and the barrier to that structure, which wasn't calculated, may be lower.", "At the lowest site one Ge–H bond has gone from 1.54 to 3.49 Å, with that H 1.84 Å from the adatom. So the adsorption energy includes a partial or whole reaction with the surface, and a hop may break and remake such bonds."]}, "run_times": ["r²SCAN+rVV10 relaxation of a clean slab (80 atoms): 104 s on 16 vCPUs (AMD EPYC).", "search for sites and paths on the learned potential PET-MAD-S v1.6.0 (81 atoms): 1,105 s on 8 vCPUs (AMD EPYC).", "r²SCAN+rVV10 single points that steer the search in the DFT code, 91 runs (81 atoms): 12 to 34 s each on one H100.", "search for sites and paths on the learned potential PET-MAD-S v1.6.0, corrected to the DFT points so far (81 atoms): 5,787 s on 8 vCPUs (AMD EPYC).", "search for sites and paths on the learned potential PET-MAD-S v1.6.0, corrected to the DFT points so far, 11 runs (81 atoms): 2,261 to 7,107 s each on 16 vCPUs (AMD EPYC, Intel Xeon).", "r²SCAN+rVV10 points that settle a minimum, and its search for lower states, in the DFT code, 14 runs (81 atoms): 32 to 88 s each on one H100.", "r²SCAN+rVV10 points that settle a saddle, and its search for lower states, in the DFT code, 19 runs (81 atoms): 32 to 515 s each on one H100.", "search for sites between the caps, on the learned potential PET-MAD-S v1.6.0 (81 atoms): 110 s on 16 vCPUs (Intel Xeon).", "search for sites between the caps, on the learned potential PET-OMat-S v1.0.0 (81 atoms): 156 s on 16 vCPUs (AMD EPYC).", "r²SCAN+rVV10 single point of a clean slab, with the search for lower states, in the DFT code (80 atoms): 138 s on 16 vCPUs (AMD EPYC).", "r²SCAN+rVV10 states of a free atom in the DFT code (1 atoms): 112 s on 8 vCPUs (AMD EPYC).", "r²SCAN+rVV10 single point of a clean slab, for its band edges, in the DFT code (80 atoms): 9 s on one H200.", "rev-vdW-DF2 relaxation of a clean slab, 2 runs (80 atoms): 44 to 374 s each on 16 vCPUs (AMD EPYC 9755, Intel Xeon 6975P-C).", "rev-vdW-DF2 single point of a clean slab, with the search for lower states, in the DFT code (80 atoms): 160 s on 16 vCPUs (AMD EPYC).", "rev-vdW-DF2 states of a free atom in the DFT code (1 atoms): 83 s on 8 vCPUs (AMD EPYC).", "rev-vdW-DF2 points that settle a minimum, and its search for lower states, in the DFT code (81 atoms): 33 s on one H100.", "PBEsol relaxation of a clean slab, 2 runs (80 atoms): 28 to 129 s each on 16 vCPUs (Intel Xeon).", "PBEsol single point of a clean slab, with the search for lower states, in the DFT code (80 atoms): 98 s on 16 vCPUs (Intel Xeon).", "PBEsol states of a free atom in the DFT code (1 atoms): 55 s on 8 vCPUs (AMD EPYC).", "PBEsol points that settle a minimum, and its search for lower states, in the DFT code (81 atoms): 52 s on one H100.", "HSE06+D3(BJ) single point of a clean slab, with the search for lower states, in the DFT code (80 atoms): 1,901 s on 32 vCPUs (AMD EPYC 9755).", "HSE06+D3(BJ) states of a free atom in the DFT code (1 atoms): 553 s on 8 vCPUs (Intel Xeon).", "HSE06+D3(BJ) single point of a clean slab, for its band edges, in the DFT code (80 atoms): 112 s on 32 vCPUs (AMD EPYC 9755).", "HSE06+D3(BJ) single points, with the search for lower states, in the DFT code (81 atoms): 35 s on one H100."]}